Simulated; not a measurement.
{"formula": "C5H8N4O4", "space_group": "Cc", "property": "band gap", "method": {"name": "HSE06, without phonons or spin–orbit coupling, but for the values that name the coupling", "program": "dft", "known_error": "In our tests on crystals of molecules or rare-gas atoms, HSE06's gap was 2 to 4.6 eV narrower than our G₀W₀'s and 3.8 narrower than one measured band gap, though 0.3 above one edge of absorption."}, "notes": ["Coordinates of k are in the reciprocal axes of the conventional cell."], "values": {"band_gap_eV": 4.92, "gap_type": "direct", "valence_top_at": "zone-boundary point k = (0.5, 0.5, 0)", "conduction_bottom_at": "zone-boundary point k = (0.5, 0.5, 0)", "least_direct_gap_eV": 4.92, "band_gap_with_spin_orbit_eV": 4.92}, "structure": {"cell": {"a": 15.895, "b": 4.926, "c": 10.154, "beta": 109.42}, "sites": [["C", "4a", 0, 0.0168, 0], ["C", "4a", 0.1178, 0.3741, 0.8706], ["C", "4a", 0.2425, 0.4552, 0.0829], ["C", "4a", 0.2447, 0.0695, 0.9168], ["C", "4a", 0.2864, 0.2024, 0.0562], ["H", "4a", 0.126, 0.3197, 0.5138], ["H", "4a", 0.1319, 0.0791, 0.7387], ["H", "4a", 0.2841, 0.0544, 0.1362], ["H", "4a", 0.357, 0.2422, 0.0739], ["H", "4a", 0.3882, 0.4275, 0.8295], ["H", "4a", 0.3988, 0.2126, 0.4855], ["H", "4a", 0.4799, 0.2182, 0.8559], ["H", "4a", 0.4997, 0.1529, 0.6194], ["O", "4a", 0.0441, 0.4436, 0.7919], ["O", "4a", 0.0812, 0.0415, 0.5615], ["O", "4a", 0.2774, 0.3941, 0.6816], ["O", "4a", 0.2808, 0.116, 0.3757], ["N", "4a", 0.1591, 0.4894, 0.4925], ["N", "4a", 0.162, 0.1591, 0.838], ["N", "4a", 0.4494, 0.3667, 0.8925], ["N", "4a", 0.4615, 0.2737, 0.5422]], "relaxed_in": "r²SCAN+rVV10", "starting_structure": "a measured one from the Crystallography Open Database"}, "ground_state": {"method": "r²SCAN+rVV10", "program": "dft", "energy_above_hull_meV_per_atom": 61, "band_gap_eV": 3.81, "magnetic_order": "none"}, "notes_on_the_results": {"notes": ["Spin–orbit coupling doesn't change the gap in r²SCAN on this structure, and so is taken not to change HSE06's.", "The remaining notes are on the crystal's structure and ground state.", "Its volume ends 7% smaller than in the measured structure from which it began. The calculation leaves out thermal and zero-point expansion."]}, "run_times": {"this_property": ["HSE06 single point with band energies (42 atoms, 16 k-points, bands at 3 k-points): 21 s on 16 vCPUs (AMD EPYC).", "r²SCAN single point (42 atoms, 30 k-points): 11 s on 4 vCPUs (AMD EPYC).", "r²SCAN single point (42 atoms, 108 k-points): 15 s on 16 vCPUs (AMD EPYC).", "r²SCAN single point with band energies, 2 runs (42 atoms, 30 k-points): 11 s (bands at 18 k-points) and 20 s (bands at 67 k-points) on 16 vCPUs (AMD EPYC).", "r²SCAN+SOC single point with band energies (42 atoms, 30 k-points, with a search for the band edges over many further k-points): 69 s on 16 vCPUs (AMD EPYC).", "Together these used 37 vCPU-minutes.", "Of these, the runs added for a study of the band edges with spin–orbit coupling (methods run: r²SCAN, r²SCAN+SOC) used 31 vCPU-minutes.", "A calculation may also rest on runs that weren't added for it."]}}